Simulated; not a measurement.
{"formula": "C10H16CdN6NiO2", "space_group": "C2/c", "property": "relaxed structure and formation energy", "method": {"name": "r²SCAN+rVV10", "program": "dft", "known_error": "On molecular and organic crystals with hydrogen in our tests, none with a Hubbard U, it put 14 formation energies 0.1 eV per atom below their measured enthalpies, and made volumes 5% too small, on average. Its competing phases and elements may have used any of our builds. Put on one zero, their energies agreed within 0.13 meV per atom in nine of ten, but about one magnetic run in fifty ended in another state."}, "notes": ["The hull is built from a list of measured and predicted phases of these elements, in the same method. Most of those were relaxed by a learned potential and then loosely by DFT, which in a few left the potential's cell as it was.", "In our tests the cohesive energies of 22 transition metals missed by 0.4 eV per atom on average, and a compound carries its elements' errors in proportion.", "The formation energy leaves out zero-point energy, which matters with so much hydrogen, and in our tests those of compounds rich in N–H bonds lay 0.06 to 0.19 eV per atom below their measured enthalpies.", "An organic compound can lie far above the hull and still keep, since its bonds change only over high barriers.", "The groups are judged by their atoms' distances, and leave out bonds to metals.", "A label such as C1 counts that element's sites, in the structure's order.", "Our list of phases has no other structure of this formula, so none was compared.", "The gap in r²SCAN+rVV10 is typically 20 to 30% too narrow, by our tests."], "structure": {"cell": {"a": 10.858, "b": 10.297, "c": 13.978, "beta": 109.09}, "sites": [["Cd", "4e", 0, 0.1149, 0.25], ["Ni", "4c", 0.25, 0.25, 0], ["C", "8f", 0.0171, 0.4704, 0.5522], ["C", "8f", 0.1373, 0.299, 0.6511], ["C", "8f", 0.1611, 0.1805, 0.0788], ["C", "8f", 0.1791, 0.1282, 0.9024], ["C", "8f", 0.233, 0.1944, 0.6482], ["O", "8f", 0.0969, 0.3619, 0.5549], ["N", "8f", 0.1073, 0.1363, 0.1305], ["N", "8f", 0.1343, 0.0519, 0.8394], ["N", "8f", 0.1528, 0.2464, 0.3698], ["H", "8f", 0.073, 0.4409, 0.9332], ["H", "8f", 0.0688, 0.458, 0.1099], ["H", "8f", 0.0532, 0.256, 0.6663], ["H", "8f", 0.1054, 0.3122, 0.3993], ["H", "8f", 0.186, 0.1789, 0.4256], ["H", "8f", 0.1833, 0.3705, 0.7103], ["H", "8f", 0.1843, 0.1238, 0.5891], ["H", "8f", 0.2365, 0.357, 0.2796]], "relaxed_in": "r²SCAN+rVV10", "before_relaxation": {"source": "a measured one from the Crystallography Open Database", "space_group": "C2/c", "cell": {"a": 10.808, "b": 10.461, "c": 14.236, "beta": 107.21}, "sites": [["Cd", "4e", 0, 0.104, 0.25], ["Ni", "4c", 0.25, 0.25, 0], ["C", "8f", 0.0177, 0.4734, 0.5513], ["C", "8f", 0.1396, 0.3104, 0.6505], ["C", "8f", 0.1679, 0.1761, 0.0845], ["C", "8f", 0.1718, 0.1313, 0.9034], ["C", "8f", 0.2351, 0.2074, 0.6506], ["O", "8f", 0.0991, 0.3669, 0.555], ["N", "8f", 0.1179, 0.1326, 0.1375], ["N", "8f", 0.1235, 0.0589, 0.8439], ["N", "8f", 0.1461, 0.2382, 0.3642], ["H", "8f", 0.0598, 0.4477, 0.9326], ["H", "8f", 0.0623, 0.4623, 0.0982], ["H", "8f", 0.0655, 0.2748, 0.6666], ["H", "8f", 0.0993, 0.3049, 0.3747], ["H", "8f", 0.1714, 0.1943, 0.4211], ["H", "8f", 0.179, 0.3746, 0.6994], ["H", "8f", 0.197, 0.1467, 0.5986], ["H", "8f", 0.2432, 0.338, 0.2872]]}}, "values": {"formation_energy_eV_per_atom": -0.147, "energy_above_hull_meV_per_atom": 220, "cohesive_energy_eV_per_atom": 4.46, "band_gap_eV": 3.58, "gap_is_direct": true, "least_direct_gap_eV": 3.58, "density_g_per_cm3": 1.9, "volume_Å3_per_atom": 10.26, "magnetic_order": "none", "covalent_groups_of_non_metals_per_formula_unit": {"C6H16N2O2": 1, "CN": 4}, "dimensions_of_bonding": 3, "is_polar": false, "nearest_neighbours_Å": {"N–H": 1.02, "C–H": 1.09, "C–N": 1.16, "C–O": 1.41, "Ni–C": 1.83, "Cd–N": 2.33}, "neighbours": {"Cd": "6 N (2 at 2.33, 2 at 2.34 and 2 at 2.36 Å) [CdN₆ octahedron, angles 81 to 110°]", "Ni": "4 C at 1.83 Å [NiC₄ square]", "C1 and C2": "2 H at 1.10 Å (109° apart), 1 O at 1.41 to 1.43 Å and 1 C at 1.51 Å (O–C–C 107 to 108°)", "C3 and C4": "1 N at 1.16 Å and 1 Ni at 1.83 Å (N–C–Ni 178 to 179°)", "C5": "2 H at 1.09 and 1.10 Å (107° apart), 1 N at 1.48 Å and 1 C at 1.51 Å (N–C–C 110°)", "O": "2 C at 1.41 and 1.43 Å (112° apart)", "N1 and N2": "1 C at 1.16 Å and 1 Cd at 2.33 to 2.34 Å (C–N–Cd 160 to 162°)", "N3": "2 H at 1.02 Å (104° apart), 1 C at 1.48 Å and 1 Cd at 2.36 Å (C–N–Cd 123°)", "H1, H2, H3, H6, H7 and H8": "1 C at 1.09 to 1.10 Å", "H4": "1 N at 1.02 Å, facing 1 O at 2.27 Å (N–H···O 136°)", "H5": "1 N at 1.02 Å, facing 1 N at 2.93 Å (N–H···N 121°, beyond van der Waals contact), with 1 O to the side at 2.32 Å (N–H···O 108°)"}, "lowest_mixture_of_other_formulas": [{"formula": "NH3", "space_group": "P2_13", "share_of_atoms": 0.426, "formation_energy_eV_per_atom": -0.365, "structure_is_from": "the Materials Project"}, {"formula": "C", "share_of_atoms": 0.252}, {"formula": "NH4CH2O2N", "space_group": "Ibam", "share_of_atoms": 0.204, "formation_energy_eV_per_atom": -0.731, "structure_is_from": "the Materials Project"}, {"formula": "Ni3CdN", "space_group": "Pm-3m", "share_of_atoms": 0.046, "formation_energy_eV_per_atom": -0.13, "structure_is_from": "the Materials Project"}, {"formula": "CdO", "space_group": "Fm-3m", "share_of_atoms": 0.037, "formation_energy_eV_per_atom": -1.313, "structure_is_from": "the Materials Project"}, {"formula": "C3H6N6", "space_group": "P2_1/c", "share_of_atoms": 0.035, "formation_energy_eV_per_atom": -0.23}], "energy_above_that_mixture_meV_per_atom": 220}, "measured": ["Measured at an unlisted temperature: a = 10.808 Å, b = 10.461 Å, c = 14.236 Å and β = 107.21° (New J. Chem., 2015; COD 7054698). The relaxed volume is 3.9% smaller. In the measured cell, the relaxed fractional coordinates put every atom but H within 0.17 Å of its measured place, and every H within 0.35 Å. A measured place of H is often rough, above all where it was found with X-rays, which hardly see H and put it too near the atom that it is bonded to."], "notes_on_the_results": {"notes": ["DFT reaches this structure both by itself and after a learned potential has taken the relaxation's first steps. No distortion of lower symmetry was looked for, except any that an order of spins or orbitals brings, so the crystal may be unstable against one.", "The formation energy is relative to hcp Cd, ferromagnetic fcc Ni, graphite, O₂ molecules, N₂ molecules and H₂ molecules.", "No moments survive from a start with parallel spins.", "The band gap is direct, at Γ."]}, "run_times": {"relaxation_and_ground_state": ["The learned potential PET-OMat, first guess at the structure, which DFT may not use (72 atoms): 52 s on 4 vCPUs (AMD EPYC).", "r²SCAN+rVV10 single point, 3 runs (72 atoms): from 16 s (16 k-points, spin-polarised) to 19 s (60 k-points) on 16 vCPUs (AMD EPYC), summing to 51 s.", "r²SCAN+rVV10 relaxation, 4 runs (72 atoms): from 13 s (18 k-points, 2 steps) to 39 s (18 k-points, 10 steps) on 16 vCPUs (AMD EPYC), summing to 1.9 min.", "r²SCAN+rVV10 single point with band energies, 2 runs (72 atoms, 18 k-points): 12 s (bands at 5 k-points) and 30 s (bands at 51 k-points) on 16 vCPUs (AMD EPYC).", "Together these used 58 vCPU-minutes."]}}